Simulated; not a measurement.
{"formula": "Cr2TiS4", "space_group": "C2/m", "property": "shifts of the vibrations at Γ with pressure", "method": {"name": "harmonic modes at Γ, from force constants by displacements in r²SCAN, in cells with 2% less and more volume, with the shape and atoms relaxed, in the same magnetic order", "program": "The DFT code, with our own scripts for the modes and their slopes", "known_error": "In our only test on a metal, Sb, the slope was nearly twice the measured one, while in 14 insulators without moments, half of 62 measured slopes, all under 10 cm⁻¹ per GPa, were met within 0.4."}, "notes": ["A Grüneisen parameter is −d ln ν/d ln V, and a slope is that times the frequency over the bulk modulus, both at zero pressure and 0 K.", "In our tests, two codes' Grüneisen parameters differed by up to 0.15 for lines above 170 cm⁻¹, and mostly by up to 0.4 for those from 90 to 150, and none under 90 was compared. For a line near 90 cm⁻¹ that pressure softens fast, they were −5.9 and −4.4.", "In our tests on 20 non-magnetic metals in r²SCAN, 1.5 times the k-points along each axis changed the highest line's Grüneisen parameter by 3% or less in 18, and by 10 and 14% in the other two.", "The cell's angles change too, so the axes' changes needn't add up to the volume's.", "The k-points can move a metal's low modes far: in our tests a denser mesh raised one by half in one metal, and made a large imaginary one real in another.", "The remaining notes are on the crystal's structure and ground state.", "r²SCAN can give a metal moments that are too large, or that the real one lacks, and can choose the wrong order."], "caution": "Some of these results are doubtful; see the notes after them.", "values": {"highest_mode_slope_cm-1_per_GPa": 3.0, "highest_mode_gruneisen_parameter": 0.66, "least_gruneisen_parameter_of_modes_from_50_cm-1": 0.04, "modes": [{"frequency_cm-1": 150, "symmetry": "Au", "allowed_in": "infrared", "gruneisen_parameter": 1.8, "slope_cm-1_per_GPa": 3.5, "kinetic_energy_and_motion": "Ti 51%, Cr 26%, S 23%"}, {"frequency_cm-1": 156, "symmetry": "Bg", "allowed_in": "Raman", "gruneisen_parameter": 0.6, "slope_cm-1_per_GPa": 1.1, "kinetic_energy_and_motion": "Cr 68%, S 32%"}, {"frequency_cm-1": 182, "symmetry": "Ag", "allowed_in": "Raman", "gruneisen_parameter": 0.04, "slope_cm-1_per_GPa": 0.1, "kinetic_energy_and_motion": "Cr 62%, S 38%"}, {"frequency_cm-1": 191, "symmetry": "Bu", "allowed_in": "infrared", "gruneisen_parameter": 1.54, "slope_cm-1_per_GPa": 3.8, "kinetic_energy_and_motion": "Ti 70%, Cr 25%"}, {"frequency_cm-1": 208, "symmetry": "Ag", "allowed_in": "Raman", "gruneisen_parameter": 0.67, "slope_cm-1_per_GPa": 1.8, "kinetic_energy_and_motion": "S 59%, Cr 41%"}, {"frequency_cm-1": 219, "symmetry": "Bu", "allowed_in": "infrared", "gruneisen_parameter": 1.03, "slope_cm-1_per_GPa": 2.9, "kinetic_energy_and_motion": "S 75%, Ti 18%"}, {"frequency_cm-1": 240, "symmetry": "Bu", "allowed_in": "infrared", "gruneisen_parameter": 2.39, "slope_cm-1_per_GPa": 7.3, "kinetic_energy_and_motion": "S 63%, Ti 33%"}, {"frequency_cm-1": 243, "symmetry": "Bg", "allowed_in": "Raman", "gruneisen_parameter": 2.18, "slope_cm-1_per_GPa": 6.8, "kinetic_energy_and_motion": "S 100%"}, {"frequency_cm-1": 251, "symmetry": "Au", "allowed_in": "infrared", "gruneisen_parameter": 3.03, "slope_cm-1_per_GPa": 9.8, "kinetic_energy_and_motion": "S 71%, Ti 29%; stretches Ti–S"}, {"frequency_cm-1": 251, "symmetry": "Ag", "allowed_in": "Raman", "gruneisen_parameter": 0.89, "slope_cm-1_per_GPa": 2.9, "kinetic_energy_and_motion": "S 63%, Cr 37%"}, {"frequency_cm-1": 281, "symmetry": "Ag", "allowed_in": "Raman", "gruneisen_parameter": 0.86, "slope_cm-1_per_GPa": 3.1, "kinetic_energy_and_motion": "S 76%, Cr 24%"}, {"frequency_cm-1": 299, "symmetry": "Bu", "allowed_in": "infrared", "gruneisen_parameter": 0.7, "slope_cm-1_per_GPa": 2.7, "kinetic_energy_and_motion": "Cr 43%, S 35%, Ti 22%; stretches Cr–S"}, {"frequency_cm-1": 315, "symmetry": "Bg", "allowed_in": "Raman", "gruneisen_parameter": 0.91, "slope_cm-1_per_GPa": 3.7, "kinetic_energy_and_motion": "S 68%, Cr 32%; stretches Cr–S"}, {"frequency_cm-1": 327, "symmetry": "Ag", "allowed_in": "Raman", "gruneisen_parameter": 1.65, "slope_cm-1_per_GPa": 6.9, "kinetic_energy_and_motion": "S 80%, Cr 20%; stretches Cr–S"}, {"frequency_cm-1": 328, "symmetry": "Au", "allowed_in": "infrared", "gruneisen_parameter": 0.89, "slope_cm-1_per_GPa": 3.7, "kinetic_energy_and_motion": "S 60%, Cr 37%; stretches Cr–S"}, {"frequency_cm-1": 333, "symmetry": "Bu", "allowed_in": "infrared", "gruneisen_parameter": 1.54, "slope_cm-1_per_GPa": 6.6, "kinetic_energy_and_motion": "S 64%, Ti 22%; stretches Ti–S and Cr–S"}, {"frequency_cm-1": 345, "symmetry": "Bu", "allowed_in": "infrared", "gruneisen_parameter": 1.02, "slope_cm-1_per_GPa": 4.5, "kinetic_energy_and_motion": "S 66%, Cr 32%; stretches Cr–S"}, {"frequency_cm-1": 350, "symmetry": "Ag", "allowed_in": "Raman", "gruneisen_parameter": 0.66, "slope_cm-1_per_GPa": 3.0, "kinetic_energy_and_motion": "S 84%, Cr 16%; stretches Cr–S"}], "bulk_modulus_GPa": 78, "percent_change_of_axes_for_1_percent_of_volume": {"a": 0.42, "b": 0.32, "c": 0.31}}, "structure": {"cell": {"a": 13.012, "b": 3.469, "c": 6.141, "beta": 117.68}, "sites": [["Cr", "4i", 0.2639, 0, 0.2781], ["Ti", "2a", 0, 0, 0], ["S", "4i", 0.1292, 0, 0.4477], ["S", "4i", 0.3649, 0, 0.0245]], "relaxed_in": "r²SCAN", "starting_structure": "a calculated one from the Materials Project"}, "ground_state": {"method": "r²SCAN", "program": "dft", "energy_above_hull_meV_per_atom": 10, "magnetic_order": "ferromagnetic", "kind_of_order_is_decided_in_this_method": false}, "notes_on_the_results": {"notes": ["If it's really a metal, free electrons largely hide the infrared lines.", "A separate calculation of its harmonic spectrum, by frozen waves, found no imaginary mode at its own wavevectors.", "The remaining notes are on the crystal's structure and ground state.", "The magnetic order is undecided, since the lowest states are too close to rank with confidence.", "The gap depends on the order: in r²SCAN and on the same k-points, another state, with opposed spins and no net moment, has a gap of 0.24 eV.", "A non-collinear magnetic order, of which none was calculated, is likely to be lower.", "The ground state's bands, in r²SCAN, touch or overlap only slightly, and that functional can close a real gap."]}, "run_times": {"this_property": ["r²SCAN relaxation in a fixed cell, 7 runs (7 atoms, 768 k-points, spin-polarised): from 25 s (3 steps) to 43 s (4 steps) on 16 vCPUs, summing to 3.9 min.", "r²SCAN finite-difference Γ-point phonons with their ground state, 3 runs (7 atoms, 768 k-points, spin-polarised): 7.8 to 8.0 min each on 16 vCPUs (AMD EPYC), summing to 24 min.", "Together these used 7.4 vCPU-hours."]}}